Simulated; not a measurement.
{"formula": "Ca2Zn4AlGe3", "space_group": "P-4m2", "property": "plasma frequency and Fermi velocity", "method": {"name": "r²SCAN", "program": "The DFT code and BoltzTraP2 26.3.1", "known_error": "In our tests on 28 metals, its plasma frequencies missed the measured ones by 13% in the median and were mostly too high, most of all in the magnets Fe and FeSn, at 1.7 and 2.6 times the measured."}, "notes": ["BoltzTraP2 interpolated the bands from 1768 irreducible k-points. The sums over the Fermi surface are at 300 K, without spin–orbit coupling. The plasma frequency is Drude's, unscreened. All electrons are taken to have one mean free path λ, which isn't calculated. Correlations that make electrons heavier are left out."], "structure": {"cell": {"a": 4.174, "c": 10.84}, "sites": [["Ca", "2g", 0, 0.5, 0.2437], ["Zn", "1a", 0, 0, 0], ["Zn", "1b", 0.5, 0.5, 0], ["Zn", "2g", 0, 0.5, 0.6398], ["Al", "1c", 0.5, 0.5, 0.5], ["Ge", "1d", 0, 0, 0.5], ["Ge", "2g", 0, 0.5, 0.8633]], "relaxed_in": "r²SCAN", "starting_structure": "a calculated one from the Alexandria database"}, "values": {"plasma_frequency_eV": 4.22, "rms_fermi_velocity_1e5_m_per_s": 8.72, "resistivity_times_mean_free_path_1e-16_ohm_m2": 26.6, "lowest_plasma_frequency_eV": 1.38, "highest_plasma_frequency_eV": 5.08, "resistivity_times_mean_free_path_along_best_axis_1e-16_ohm_m2": 18.8, "resistivity_times_mean_free_path_along_worst_axis_1e-16_ohm_m2": 163}, "ground_state": {"method": "r²SCAN", "program": "dft", "energy_above_hull_meV_per_atom": 33, "magnetic_order": "none"}, "notes_on_the_results": {"notes": ["The plasma frequency is 5.08 eV in the ab plane and 1.38 along c, with a root mean square of 4.22. On their own k-mesh, these sums have 0.17 states per eV and atom at the Fermi level.", "The resistivity times λ is 18.8 × 10⁻¹⁶ Ω m² in the ab plane and 163 along c, with a harmonic mean of 26.6."]}, "run_times": {"this_property": ["r²SCAN single point with band energies (10 atoms, 256 k-points, bands at 50 k-points): 35 s on 4 vCPUs (AMD EPYC).", "r²SCAN single point with band energies, 8 runs (10 atoms, 256 k-points): from 15 s (bands at 115 k-points) to 58 s (bands at 1,768 k-points) on 16 vCPUs (AMD EPYC), summing to 3.6 min.", "BoltzTraP2, band interpolation and Boltzmann transport, 5 runs (10 atoms, 5 bands): from 6 s (50 irreducible k-points) to 24 s (1,768 irreducible k-points) on 4 vCPUs (AMD EPYC), summing to 52 s.", "Together these used 64 vCPU-minutes."]}}